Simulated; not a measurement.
{"formula": "UGa2", "space_group": "P6/mmm", "property": "plasma frequency and Fermi velocity", "method": {"name": "r²SCAN", "program": "The DFT code and BoltzTraP2 26.3.1", "known_error": "In our tests on 28 metals, its plasma frequencies missed the measured ones by 13% in the median and were mostly too high, most of all in the magnets Fe and FeSn, at 1.7 and 2.6 times the measured."}, "notes": ["BoltzTraP2 interpolated the bands from 936 irreducible k-points. The sums over the Fermi surface are at 300 K, without spin–orbit coupling, averaged over magnetic domains. The plasma frequency is Drude's, unscreened. All electrons are taken to have one mean free path λ, which isn't calculated. Correlations that make electrons heavier are left out.", "In reality an actinide's 5f bands are much changed by spin–orbit coupling and by correlation, which are left out, so these figures are only a rough guide wherever those bands reach the Fermi level.", "These are the figures of the magnetic order that is given, and can change much with that order.", "The remaining notes are on the crystal's structure and ground state.", "A partly filled 5f shell has several states in r²SCAN, and a calculation can end in one that is up to 0.1 eV per atom above the lowest, with another gap and another ranking of the magnetic orders. In our tests, r²SCAN's volumes for metals with moments on uranium ran from 4% too small to 7% too large.", "DFT can miss strong correlation in the 5f bands of uranium, so the real states at the Fermi level may be quite different.", "r²SCAN can give a metal moments that are too large, or that the real one lacks, and can choose the wrong order."], "caution": "The crystal's structure or ground state is in some doubt; see the notes after the results.", "values": {"plasma_frequency_eV": 2.11, "rms_fermi_velocity_1e5_m_per_s": 2.22, "resistivity_times_mean_free_path_1e-16_ohm_m2": 30.1, "lowest_plasma_frequency_eV": 1.99, "highest_plasma_frequency_eV": 2.16, "resistivity_times_mean_free_path_along_best_axis_1e-16_ohm_m2": 27.8, "resistivity_times_mean_free_path_along_worst_axis_1e-16_ohm_m2": 36.0}, "structure": {"cell": {"a": 4.241, "c": 4.1}, "sites": [["U", "1a", 0, 0, 0], ["Ga", "2d", "1/3", "2/3", 0.5]], "relaxed_in": "r²SCAN", "starting_structure": "a measured one from the Crystallography Open Database"}, "ground_state": {"method": "r²SCAN", "program": "dft", "energy_above_hull_meV_per_atom": 0, "magnetic_order": "antiferromagnetic"}, "notes_on_the_results": {"notes": ["The plasma frequency is 2.16 eV in the ab plane and 1.99 along c, with a root mean square of 2.11. On their own k-mesh, these sums have 0.73 states per eV and atom at the Fermi level.", "The resistivity times λ is 27.8 × 10⁻¹⁶ Ω m² in the ab plane and 36.0 along c, with a harmonic mean of 30.1.", "The remaining notes are on the crystal's structure and ground state.", "The ground state's moments on uranium are the spins alone, without the orbital moments that spin–orbit coupling brings. The real moments on uranium, and their order, may be quite different, and in many such metals they vanish.", "In its magnetic order, a distortion strains the crystal by up to 0.9% and shifts atoms by up to 0.01 Å, which is averaged out in the structure that is given."]}, "run_times": {"this_property": ["r²SCAN single point with band energies, 7 runs (12 atoms, 1,024 k-points, spin-polarised): from 83 s (bands at 69 k-points) to 3.0 min (bands at 936 k-points) on 16 vCPUs (AMD EPYC), summing to 16 min.", "BoltzTraP2, band interpolation and Boltzmann transport, 4 runs (12 atoms, 16 bands): from 4 s (69 irreducible k-points) to 9 s (936 irreducible k-points) on 4 vCPUs (AMD EPYC), summing to 23 s.", "Together these used 4.2 vCPU-hours."]}}